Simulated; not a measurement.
{"material": "amorphous Sc₀.₆Si₀.₄O₁.₀₃N₀.₄₄ on Si", "family": "amorphous insulators on silicon, germanium and other cubic channels", "design": {"channel": "Si", "host": "Sc", "guest": "Si", "share": 0.4, "nitrogen": 0.3}, "what": "one periodic stack of amorphous Sc₀.₆Si₀.₄O₁.₀₃N₀.₄₄ and Si(001), with two interfaces", "formula": "Sc31N27O64Si109", "method": "A stack is periodic, with two abrupt interfaces on Si(001), and has no native oxide, interlayer, hydrogen or fixed charge. The insulator has just enough extra anions to take the electrons of the faces' cut bonds. The insulator was melted and quenched between the faces by the learned potential PET-MAD, with every mass set to 25 u, under restraints that keep the channel whole, its back bonds free of anions, the anions apart and the film unpolarised. Then r²SCAN relaxed it for up to about eight steps at one k-point, with the channel's inner planes held, and lined up the two sides by the potentials at their atoms. The insulator's edges are medians over 6 cells of the glass alone, which PET-MAD quenched and r²SCAN relaxed. They are from PBE0 with 1/ε∞ of exact exchange, in one snapshot of PET-MAD's zero-point and 300 K vibrations. The channel's edges are HSE06's at r²SCAN's lattice, with the valence edge raised as spin–orbit coupling raises r²SCAN's. The code is our DFT code, but for the channel's lattice and spin–orbit shift and the glass's ε∞, which are VASP's.", "check_against_measurements": {"summary": "This method failed its check, against internal photoemission from one group on 12 channels and photoemission from seven groups on silicon. Between channels, a change in the insulator's conduction edge over the channel's valence edge was 0.68 eV off (root mean square), where 0.5 was allowed and predicting no change gives 0.70. A change of insulator was 0.69 eV off for electrons, against 0.64, and 0.87 for holes, against 0.92. Without silica, both were about twice as far off as predicting no change. Against internal photoemission, the conduction edges of insulators other than silica lay 0.5 eV too low on silicon, on average, and 0.5 eV too high on germanium. Barriers for holes were 0.7 eV too high on average, and Al₂O₃'s and HfO₂'s on silicon 0.9 to 2.3 eV too high. Nine of the alloy channels weren't compared, SiGe among them. The channel's gap, which the barrier for electrons subtracts, is unchecked, as are the density, the permittivity and the bonds.", "properties": {}}, "caveats": ["The potential feels no long-range field, and it sets where the ions near the interface end up, and so the interface's dipole. Melting eight pairs again in r²SCAN moved their mean barriers by up to 0.7 eV, and the standard errors leave that out.", "A stack has a gap if r²SCAN gives it over 0.3 eV at its one k-point. The others are averaged in, and the mean is unsound if they are the majority.", "By our own rule, a cell is partly crystallised if its cations' strongest Bragg peak is over half a perfect crystal's. Glassy ones have 0.15 to 0.4 of it, and some lie between.", "The hybrid's gaps of these glasses can miss those of real films by about 2 eV either way. Silica's is 9.9 eV against a measured 8.9 (Afanas'ev and Stesmans, 2000)."], "against_photoemission": "This very pair wasn't compared. In the check's Sc₂O₃ on Si, the insulator's conduction edge over the channel's valence edge is 0.33 eV below one group's measured value, and the barrier for holes is 0.51 eV above what follows from that group's gap of the insulator. Nitrogen moves the valence edge, and this design may miss by another amount.", "this_stack": {"electron_barrier_ev": 1.635, "hole_barrier_ev": 2.536, "r2scan_gap_at_one_k_point_ev": 0.57}, "mean_of_all_stacks": {"electron_barrier_ev": 1.802, "hole_barrier_ev": 2.37, "percent_with_a_gap": 80.0}, "partly_crystallised": false, "strongest_bragg_peak_of_the_cations": 0.367, "mean_atom_of_the_channel_faces": {"bonds_to_insulator_anions": 1.938, "bonds_to_insulator_cations": 0.125, "bonds_along_the_face": 0.0, "share_with_under_four_bonds": 0.062}, "largest_force_left_ev_angstrom": 0.132, "quench_ps": 14.1, "structure_from_learned_potential": {"lattice_angstrom": [[10.88, 0.0, 0.0], [0.0, 10.88, 0.0], [0.0, 0.0, 31.496]], "sites_fractional": [["Si", 0.0312, 0.9874, 0.4356], ["Si", 0.2197, 0.204, 0.443], ["Si", 0.9687, 0.4986, 0.4362], ["Si", 0.2708, 0.781, 0.4284], ["Si", 0.4745, 0.9774, 0.4249], ["Si", 0.7605, 0.2881, 0.4381], ["Si", 0.5074, 0.5178, 0.428], ["Si", 0.7192, 0.7234, 0.441], ["Si", 0.1195, 0.3697, 0.3998], ["Si", 0.3638, 0.1282, 0.3878], ["Si", 0.1289, 0.8761, 0.3828], ["Si", 0.371, 0.6305, 0.3873], ["Si", 0.6255, 0.3779, 0.3874], ["Si", 0.8795, 0.1257, 0.3992], ["Si", 0.6307, 0.8708, 0.3919], ["Si", 0.8651, 0.63, 0.39], ["Si", 0.9992, 0.2485, 0.3506], ["Si", 0.2514, 0.0024, 0.3425], ["Si", 0.9963, 0.7484, 0.3456], ["Si", 0.2437, 0.4947, 0.3493], ["Si", 0.4981, 0.2499, 0.3461], ["Si", 0.7557, 0.0045, 0.3501], ["Si", 0.5029, 0.7509, 0.3456], ["Si", 0.749, 0.5022, 0.3446], ["Si", 0.125, 0.125, 0.3022], ["Si", 0.375, 0.375, 0.3022], ["Si", 0.125, 0.625, 0.3022], ["Si", 0.375, 0.875, 0.3022], ["Si", 0.625, 0.125, 0.3022], ["Si", 0.875, 0.375, 0.3022], ["Si", 0.625, 0.625, 0.3022], ["Si", 0.875, 0.875, 0.3022], ["Si", 0.0, 0.0, 0.2591], ["Si", 0.25, 0.25, 0.2591], ["Si", 0.0, 0.5, 0.2591], ["Si", 0.25, 0.75, 0.2591], ["Si", 0.5, 0.0, 0.2591], ["Si", 0.75, 0.25, 0.2591], ["Si", 0.5, 0.5, 0.2591], ["Si", 0.75, 0.75, 0.2591], ["Si", 0.125, 0.375, 0.2159], ["Si", 0.375, 0.125, 0.2159], ["Si", 0.125, 0.875, 0.2159], ["Si", 0.375, 0.625, 0.2159], ["Si", 0.625, 0.375, 0.2159], ["Si", 0.875, 0.125, 0.2159], ["Si", 0.625, 0.875, 0.2159], ["Si", 0.875, 0.625, 0.2159], ["Si", 0.0, 0.25, 0.1727], ["Si", 0.25, 0.0, 0.1727], ["Si", 0.0, 0.75, 0.1727], ["Si", 0.25, 0.5, 0.1727], ["Si", 0.5, 0.25, 0.1727], ["Si", 0.75, 0.0, 0.1727], ["Si", 0.5, 0.75, 0.1727], ["Si", 0.75, 0.5, 0.1727], ["Si", 0.125, 0.125, 0.1295], ["Si", 0.375, 0.375, 0.1295], ["Si", 0.125, 0.625, 0.1295], ["Si", 0.375, 0.875, 0.1295], ["Si", 0.625, 0.125, 0.1295], ["Si", 0.875, 0.375, 0.1295], ["Si", 0.625, 0.625, 0.1295], ["Si", 0.875, 0.875, 0.1295], ["Si", 0.9911, 0.0059, 0.0839], ["Si", 0.245, 0.2566, 0.0852], ["Si", 0.0103, 0.4924, 0.0869], ["Si", 0.245, 0.7545, 0.0865], ["Si", 0.5037, 0.9955, 0.0872], ["Si", 0.7497, 0.2475, 0.0846], ["Si", 0.5011, 0.4991, 0.0863], ["Si", 0.7517, 0.7506, 0.085], ["Si", 0.1319, 0.38, 0.0363], ["Si", 0.3799, 0.1316, 0.0476], ["Si", 0.1, 0.8652, 0.0416], ["Si", 0.3786, 0.6326, 0.0466], ["Si", 0.6201, 0.3696, 0.0418], ["Si", 0.8679, 0.1263, 0.0358], ["Si", 0.6205, 0.8708, 0.0406], ["Si", 0.8901, 0.6227, 0.0472], ["Si", 0.9676, 0.2882, 0.995], ["Si", 0.2652, 0.9752, 0.0202], ["Si", 0.0277, 0.6977, 0.994], ["Si", 0.2584, 0.5306, 0.9973], ["Si", 0.5193, 0.2159, 0.9977], ["Si", 0.713, 0.0127, 0.9943], ["Si", 0.4619, 0.777, 0.9968], ["Si", 0.7663, 0.4949, 0.0072], ["Sc", 0.671, 0.3262, 0.8635], ["O", 0.3194, 0.8079, 0.6103], ["N", 0.3435, 0.6002, 0.7536], ["O", 0.3454, 0.7613, 0.8579], ["O", 0.4516, 0.4629, 0.4715], ["Si", 0.9997, 0.7257, 0.9023], ["N", 0.9614, 0.3441, 0.613], ["O", 0.0698, 0.7684, 0.5382], ["N", 0.527, 0.5753, 0.8227], ["O", 0.8666, 0.8955, 0.7277], ["Si", 0.6715, 0.6142, 0.8402], ["Sc", 0.2596, 0.6504, 0.8103], ["Sc", 0.0949, 0.5279, 0.7411], ["O", 0.0057, 0.3259, 0.8657], ["O", 0.7087, 0.0076, 0.6781], ["N", 0.8023, 0.7268, 0.6701], ["O", 0.6814, 0.4686, 0.538], ["O", 0.8612, 0.3933, 0.9869], ["Sc", 0.6401, 0.3956, 0.6938], ["N", 0.7167, 0.9007, 0.5937], ["Sc", 0.7558, 0.7483, 0.9369], ["N", 0.9985, 0.9653, 0.8209], ["O", 0.6615, 0.234, 0.813], ["O", 0.4641, 0.8454, 0.7903], ["O", 0.6978, 0.5836, 0.9721], ["O", 0.6142, 0.6163, 0.4423], ["O", 0.5196, 0.8523, 0.6532], ["Sc", 0.6344, 0.0454, 0.9049], ["O", 0.2844, 0.2939, 0.6392], ["O", 0.3151, 0.2189, 0.4831], ["Sc", 0.0569, 0.9648, 0.5262], ["Si", 0.0562, 0.7343, 0.4862], ["O", 0.9732, 0.552, 0.6466], ["O", 0.4257, 0.4088, 0.697], ["Si", 0.8745, 0.4725, 0.6134], ["N", 0.9349, 0.7132, 0.9519], ["Si", 0.9212, 0.335, 0.7329], ["N", 0.6111, 0.114, 0.9726], ["O", 0.2087, 0.5124, 0.689], ["O", 0.433, 0.2782, 0.961], ["N", 0.5119, 0.4178, 0.8929], ["Sc", 0.5278, 0.6693, 0.7644], ["O", 0.7608, 0.9927, 0.8575], ["N", 0.4132, 0.6397, 0.6647], ["O", 0.9507, 0.2137, 0.7612], ["Si", 0.3559, 0.9247, 0.5785], ["Sc", 0.8602, 0.2099, 0.6405], ["O", 0.9097, 0.4572, 0.7627], ["Sc", 0.1473, 0.1992, 0.7459], ["N", 0.1317, 0.0089, 0.751], ["O", 0.9227, 0.0189, 0.5639], ["O", 0.3512, 0.5107, 0.9561], ["Sc", 0.1963, 0.3674, 0.8457], ["O", 0.3019, 0.5314, 0.8648], ["Sc", 0.5364, 0.3671, 0.5133], ["O", 0.974, 0.6082, 0.872], ["O", 0.2035, 0.2303, 0.8035], ["Sc", 0.921, 0.0342, 0.767], ["N", 0.5734, 0.6512, 0.5887], ["O", 0.4103, 0.0416, 0.605], ["Sc", 0.9401, 0.4814, 0.832], ["N", 0.987, 0.5947, 0.4795], ["Sc", 0.332, 0.0334, 0.4946], ["N", 0.3028, 0.8656, 0.7001], ["Si", 0.3805, 0.2706, 0.6796], ["Si", 0.7748, 0.0251, 0.5676], ["N", 0.4799, 0.4184, 0.581], ["Sc", 0.3841, 0.5833, 0.5997], ["O", 0.8557, 0.4046, 0.4568], ["O", 0.5031, 0.2201, 0.6536], ["O", 0.9645, 0.082, 0.8934], ["O", 0.1225, 0.5057, 0.8057], ["O", 0.4768, 0.107, 0.7799], ["Sc", 0.4248, 0.2389, 0.5949], ["O", 0.1398, 0.7667, 0.9], ["Si", 0.438, 0.4743, 0.8482], ["Sc", 0.6504, 0.8962, 0.8121], ["O", 0.2973, 0.2632, 0.889], ["O", 0.8196, 0.3207, 0.6962], ["N", 0.7184, 0.466, 0.6272], ["Si", 0.4318, 0.2888, 0.9099], ["Si", 0.6188, 0.4989, 0.5853], ["O", 0.639, 0.817, 0.7309], ["Sc", 0.8723, 0.9102, 0.6448], ["O", 0.5177, 0.1832, 0.8857], ["N", 0.4727, 0.7283, 0.9464], ["Si", 0.3488, 0.5465, 0.7034], ["N", 0.7187, 0.7177, 0.8029], ["Sc", 0.6273, 0.6868, 0.6558], ["O", 0.5101, 0.1821, 0.5374], ["Sc", 0.59, 0.0136, 0.6307], ["Si", 0.7202, 0.9404, 0.7233], ["Si", 0.9105, 0.97, 0.8646], ["O", 0.5207, 0.0459, 0.4707], ["O", 0.0607, 0.3499, 0.7112], ["N", 0.163, 0.6384, 0.9776], ["N", 0.2849, 0.9873, 0.8214], ["Si", 0.6163, 0.1645, 0.7709], ["O", 0.6685, 0.6602, 0.8901], ["Si", 0.3972, 0.8838, 0.8365], ["Sc", 0.6238, 0.7959, 0.5493], ["O", 0.8987, 0.5716, 0.5728], ["Sc", 0.1176, 0.8405, 0.7123], ["O", 0.6089, 0.2593, 0.7323], ["O", 0.642, 0.5701, 0.7184], ["O", 0.5184, 0.9431, 0.8613], ["O", 0.2407, 0.9764, 0.5494], ["Sc", 0.0666, 0.6744, 0.593], ["N", 0.6683, 0.2533, 0.4798], ["O", 0.948, 0.0691, 0.6594], ["O", 0.7549, 0.4838, 0.8426], ["N", 0.7107, 0.0358, 0.7659], ["O", 0.3161, 0.1809, 0.7143], ["O", 0.1616, 0.793, 0.7872], ["Sc", 0.8286, 0.5636, 0.5134], ["O", 0.9024, 0.8348, 0.8869], ["O", 0.7411, 0.7292, 0.4946], ["N", 0.9928, 0.8748, 0.4722], ["Si", 0.9416, 0.2286, 0.9005], ["N", 0.9987, 0.6772, 0.7236], ["O", 0.737, 0.9332, 0.9492], ["O", 0.1977, 0.5463, 0.5992], ["N", 0.0358, 0.7937, 0.6455], ["Sc", 0.3459, 0.9899, 0.7467], ["Sc", 0.3703, 0.169, 0.8292], ["O", 0.0063, 0.2529, 0.9466], ["O", 0.3595, 0.8911, 0.9938], ["O", 0.7068, 0.0298, 0.5211], ["Sc", 0.5375, 0.5582, 0.94], ["Sc", 0.7998, 0.6909, 0.7393], ["O", 0.7271, 0.138, 0.5989], ["Si", 0.9509, 0.6857, 0.672], ["O", 0.1961, 0.7183, 0.4682], ["O", 0.4592, 0.883, 0.5443], ["Sc", 0.2884, 0.6775, 0.9184], ["Si", 0.6093, 0.1281, 0.5015], ["O", 0.3901, 0.3585, 0.8202], ["N", 0.1332, 0.0798, 0.4654], ["Si", 0.1421, 0.9382, 0.8014], ["Sc", 0.1245, 0.4095, 0.6398], ["O", 0.7922, 0.2432, 0.9002], ["Si", 0.3801, 0.7973, 0.661], ["N", 0.3619, 0.8929, 0.449]]}, "structure_after_r2scan": {"lattice_angstrom": [[10.88, 0.0, 0.0], [0.0, 10.88, 0.0], [0.0, 0.0, 31.496]], "sites_fractional": [["Si", 0.0351, 0.992, 0.4335], ["Si", 0.2238, 0.2086, 0.4412], ["Si", 0.9742, 0.5018, 0.4345], ["Si", 0.2756, 0.7839, 0.428], ["Si", 0.4801, 0.9806, 0.4235], ["Si", 0.7668, 0.2915, 0.4374], ["Si", 0.5135, 0.5183, 0.4266], ["Si", 0.723, 0.7243, 0.4395], ["Si", 0.1228, 0.3715, 0.3989], ["Si", 0.3682, 0.1303, 0.3872], ["Si", 0.1325, 0.8765, 0.3824], ["Si", 0.3739, 0.6313, 0.3877], ["Si", 0.6298, 0.3777, 0.3868], ["Si", 0.8821, 0.1286, 0.399], ["Si", 0.6343, 0.8721, 0.3911], ["Si", 0.8691, 0.6314, 0.3891], ["Si", 0.001, 0.25, 0.3498], ["Si", 0.2541, 0.0042, 0.3422], ["Si", 0.9985, 0.7503, 0.3449], ["Si", 0.2463, 0.4967, 0.3488], ["Si", 0.5006, 0.2516, 0.3454], ["Si", 0.7575, 0.0062, 0.3493], ["Si", 0.5042, 0.7515, 0.3454], ["Si", 0.7509, 0.504, 0.3441], ["Si", 0.125, 0.125, 0.3022], ["Si", 0.375, 0.375, 0.3022], ["Si", 0.125, 0.625, 0.3022], ["Si", 0.375, 0.875, 0.3022], ["Si", 0.625, 0.125, 0.3022], ["Si", 0.875, 0.375, 0.3022], ["Si", 0.625, 0.625, 0.3022], ["Si", 0.875, 0.875, 0.3022], ["Si", 0.0, 0.0, 0.2591], ["Si", 0.25, 0.25, 0.2591], ["Si", 0.0, 0.5, 0.2591], ["Si", 0.25, 0.75, 0.2591], ["Si", 0.5, 0.0, 0.2591], ["Si", 0.75, 0.25, 0.2591], ["Si", 0.5, 0.5, 0.2591], ["Si", 0.75, 0.75, 0.2591], ["Si", 0.125, 0.375, 0.2159], ["Si", 0.375, 0.125, 0.2159], ["Si", 0.125, 0.875, 0.2159], ["Si", 0.375, 0.625, 0.2159], ["Si", 0.625, 0.375, 0.2159], ["Si", 0.875, 0.125, 0.2159], ["Si", 0.625, 0.875, 0.2159], ["Si", 0.875, 0.625, 0.2159], ["Si", 0.0, 0.25, 0.1727], ["Si", 0.25, 0.0, 0.1727], ["Si", 0.0, 0.75, 0.1727], ["Si", 0.25, 0.5, 0.1727], ["Si", 0.5, 0.25, 0.1727], ["Si", 0.75, 0.0, 0.1727], ["Si", 0.5, 0.75, 0.1727], ["Si", 0.75, 0.5, 0.1727], ["Si", 0.125, 0.125, 0.1295], ["Si", 0.375, 0.375, 0.1295], ["Si", 0.125, 0.625, 0.1295], ["Si", 0.375, 0.875, 0.1295], ["Si", 0.625, 0.125, 0.1295], ["Si", 0.875, 0.375, 0.1295], ["Si", 0.625, 0.625, 0.1295], ["Si", 0.875, 0.875, 0.1295], ["Si", 0.9956, 0.0024, 0.0837], ["Si", 0.2481, 0.2523, 0.0849], ["Si", 0.0063, 0.4946, 0.0864], ["Si", 0.2455, 0.7535, 0.086], ["Si", 0.5016, 0.9965, 0.087], ["Si", 0.7536, 0.2434, 0.0843], ["Si", 0.5012, 0.4979, 0.0865], ["Si", 0.7512, 0.7496, 0.0855], ["Si", 0.1288, 0.3757, 0.0379], ["Si", 0.3777, 0.1256, 0.0439], ["Si", 0.099, 0.8613, 0.0393], ["Si", 0.3741, 0.6255, 0.0461], ["Si", 0.6207, 0.3666, 0.0427], ["Si", 0.8701, 0.1178, 0.0348], ["Si", 0.619, 0.869, 0.0417], ["Si", 0.8814, 0.6213, 0.0453], ["Si", 0.9734, 0.2796, 0.996], ["Si", 0.272, 0.9585, 0.0171], ["Si", 0.0106, 0.6989, 0.9906], ["Si", 0.239, 0.5304, 0.9986], ["Si", 0.524, 0.2154, 0.9978], ["Si", 0.7105, 0.0067, 0.9942], ["Si", 0.4702, 0.7652, 0.9985], ["Si", 0.7682, 0.4834, 0.0051], ["Sc", 0.6788, 0.338, 0.8631], ["O", 0.3246, 0.8155, 0.6089], ["N", 0.3479, 0.6088, 0.7524], ["O", 0.3486, 0.776, 0.8582], ["O", 0.4572, 0.4631, 0.47], ["Si", 0.9931, 0.746, 0.9008], ["N", 0.9748, 0.3511, 0.6116], ["O", 0.0722, 0.7746, 0.5367], ["N", 0.5344, 0.5907, 0.8233], ["O", 0.862, 0.8977, 0.7242], ["Si", 0.6811, 0.6326, 0.837], ["Sc", 0.2686, 0.6636, 0.8105], ["Sc", 0.1106, 0.5361, 0.741], ["O", 0.0228, 0.3661, 0.8693], ["O", 0.7041, 0.0149, 0.6787], ["N", 0.814, 0.725, 0.6678], ["O", 0.6895, 0.4736, 0.5364], ["O", 0.8673, 0.3837, 0.988], ["Sc", 0.6484, 0.3986, 0.6926], ["N", 0.7372, 0.9084, 0.594], ["Sc", 0.7192, 0.7323, 0.9386], ["N", 0.001, 0.9725, 0.8155], ["O", 0.6773, 0.2408, 0.8124], ["O", 0.4781, 0.8549, 0.7911], ["O", 0.7021, 0.5516, 0.9647], ["O", 0.6208, 0.615, 0.4419], ["O", 0.5279, 0.8589, 0.6473], ["Sc", 0.6387, 0.0456, 0.9059], ["O", 0.2929, 0.302, 0.638], ["O", 0.3175, 0.2251, 0.4817], ["Sc", 0.0656, 0.9719, 0.5237], ["Si", 0.0608, 0.7398, 0.4847], ["O", 0.9863, 0.5597, 0.6439], ["O", 0.4339, 0.4171, 0.6959], ["Si", 0.8857, 0.4785, 0.6114], ["N", 0.919, 0.7136, 0.9478], ["Si", 0.93, 0.3456, 0.7327], ["N", 0.6146, 0.1141, 0.972], ["O", 0.2179, 0.5212, 0.6872], ["O", 0.4523, 0.2961, 0.9603], ["N", 0.5167, 0.4315, 0.895], ["Sc", 0.5365, 0.6798, 0.7625], ["O", 0.7748, 0.0062, 0.8594], ["N", 0.4217, 0.6487, 0.6636], ["O", 0.9554, 0.2192, 0.7589], ["Si", 0.3657, 0.9313, 0.577], ["Sc", 0.8666, 0.2222, 0.6392], ["O", 0.918, 0.4662, 0.7632], ["Sc", 0.1547, 0.2083, 0.7448], ["N", 0.1399, 0.0166, 0.7475], ["O", 0.9328, 0.0396, 0.5586], ["O", 0.3262, 0.5058, 0.956], ["Sc", 0.2063, 0.3826, 0.8453], ["O", 0.31, 0.5429, 0.865], ["Sc", 0.5447, 0.3719, 0.5122], ["O", 0.9526, 0.656, 0.8621], ["O", 0.2124, 0.2454, 0.802], ["Sc", 0.9248, 0.0388, 0.7613], ["N", 0.587, 0.6557, 0.5882], ["O", 0.4168, 0.0498, 0.6036], ["Sc", 0.9462, 0.5078, 0.8314], ["N", 0.9931, 0.6, 0.4769], ["Sc", 0.3366, 0.0414, 0.4916], ["N", 0.318, 0.8767, 0.6987], ["Si", 0.3887, 0.2791, 0.6784], ["Si", 0.787, 0.0342, 0.5666], ["N", 0.4894, 0.4257, 0.5805], ["Sc", 0.3956, 0.592, 0.598], ["O", 0.8595, 0.4104, 0.4556], ["O", 0.5113, 0.2289, 0.6525], ["O", 0.9851, 0.1252, 0.8803], ["O", 0.1318, 0.5224, 0.8065], ["O", 0.4828, 0.1207, 0.7795], ["Sc", 0.4321, 0.2464, 0.5937], ["O", 0.1412, 0.7442, 0.8991], ["Si", 0.4485, 0.4894, 0.8496], ["Sc", 0.667, 0.8953, 0.8186], ["O", 0.3089, 0.2664, 0.8883], ["O", 0.8311, 0.335, 0.6949], ["N", 0.7308, 0.4645, 0.6251], ["Si", 0.4427, 0.2957, 0.9086], ["Si", 0.6304, 0.5033, 0.5843], ["O", 0.6352, 0.8135, 0.7223], ["Sc", 0.8774, 0.916, 0.6477], ["O", 0.5349, 0.1955, 0.8857], ["N", 0.5055, 0.7017, 0.951], ["Si", 0.3574, 0.5554, 0.7021], ["N", 0.7227, 0.7231, 0.795], ["Sc", 0.6354, 0.6955, 0.6564], ["O", 0.5161, 0.1879, 0.5362], ["Sc", 0.5989, 0.022, 0.6283], ["Si", 0.7141, 0.9403, 0.7227], ["Si", 0.9284, 0.9982, 0.8621], ["O", 0.527, 0.0507, 0.4691], ["O", 0.0704, 0.3602, 0.7118], ["N", 0.1503, 0.6415, 0.9785], ["N", 0.2919, 0.9972, 0.8181], ["Si", 0.6261, 0.1689, 0.7714], ["O", 0.69, 0.7277, 0.8774], ["Si", 0.4042, 0.8952, 0.8357], ["Sc", 0.6385, 0.8026, 0.5496], ["O", 0.9082, 0.5759, 0.5705], ["Sc", 0.135, 0.8449, 0.7113], ["O", 0.6234, 0.2602, 0.7314], ["O", 0.6498, 0.5722, 0.7162], ["O", 0.5217, 0.9562, 0.8621], ["O", 0.2517, 0.9787, 0.5465], ["Sc", 0.0759, 0.6821, 0.5914], ["N", 0.6761, 0.2559, 0.4794], ["O", 0.947, 0.079, 0.6608], ["O", 0.7589, 0.5023, 0.8444], ["N", 0.7097, 0.0308, 0.7669], ["O", 0.3243, 0.1899, 0.7132], ["O", 0.1725, 0.8034, 0.7839], ["Sc", 0.8356, 0.5658, 0.5112], ["O", 0.9516, 0.8879, 0.8941], ["O", 0.7469, 0.7329, 0.4931], ["N", 0.999, 0.8799, 0.4705], ["Si", 0.9567, 0.2591, 0.8997], ["N", 0.0104, 0.6808, 0.7219], ["O", 0.7266, 0.9239, 0.9493], ["O", 0.2093, 0.5558, 0.5973], ["N", 0.0462, 0.802, 0.6448], ["Sc", 0.357, 0.0012, 0.746], ["Sc", 0.3753, 0.181, 0.8282], ["O", 0.0189, 0.2551, 0.947], ["O", 0.3617, 0.8732, 0.9882], ["O", 0.7091, 0.0315, 0.5215], ["Sc", 0.516, 0.5154, 0.9568], ["Sc", 0.8085, 0.6902, 0.7358], ["O", 0.7357, 0.1463, 0.5975], ["Si", 0.9643, 0.6908, 0.6705], ["O", 0.2026, 0.7231, 0.4685], ["O", 0.4745, 0.8865, 0.5456], ["Sc", 0.2878, 0.673, 0.9198], ["Si", 0.6147, 0.1311, 0.5008], ["O", 0.4032, 0.3715, 0.8216], ["N", 0.1385, 0.084, 0.4626], ["Si", 0.1481, 0.9481, 0.7983], ["Sc", 0.1373, 0.4195, 0.6375], ["O", 0.8092, 0.2768, 0.8997], ["Si", 0.3904, 0.806, 0.6587], ["N", 0.3677, 0.8965, 0.4473]]}, "definitions": "The barrier for holes is the channel's valence edge less the insulator's, and that for electrons is the insulator's conduction edge less the channel's. By our own rule, the glass's valence edge passes over one filled level for every 20 anions, which in oxides usually puts it 0.2 to 0.7 eV under the highest, and with nitrogen can put it further. Its conduction edge passes over up to as many empty levels that are spread over fewer than ten atoms.", "run_times": ["r²SCAN and HSE06 on the channel's crystal in our DFT code (8 atoms): 26 s on 16 vCPUs (Intel Xeon).", "melt, quench and vibrations of the glass with PET-MAD, 6 runs (112 atoms): 1,580 to 2,376 s each on 4 vCPUs (AMD EPYC, Intel Xeon).", "r²SCAN relaxation of the glass in our DFT code, 6 runs (112 atoms): 109 to 357 s each on 16 vCPUs (AMD EPYC, Intel Xeon).", "levels of the glass in our DFT code, once with HSE06 and twice with dielectric-dependent PBE0, 6 runs (112 atoms): 243 to 431 s each on 16 vCPUs (AMD EPYC, Intel Xeon).", "melt and quench of the insulator on the channel with PET-MAD, 10 runs (231 atoms): 549 to 1,728 s each on 16 vCPUs (AMD EPYC, Intel Xeon).", "r²SCAN relaxation of the stack in our DFT code, 10 runs (231 atoms): 118 to 275 s each on 16 vCPUs (AMD EPYC, Intel Xeon)."]}